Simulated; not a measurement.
{"formula": "MnPF", "space_group": "P-1", "property": "magnetocrystalline anisotropy and orbital moments", "method": {"name": "r²SCAN with spin–orbit coupling, in the projected form, by second variation", "program": "dft", "known_error": "On insulators with first-row d³ or high-spin d⁵ ions in our tests, it missed the measured anisotropy by up to 0.35 meV per magnetic atom. On eight of those in the DFT code, second variation missed by up to 0.13 meV, which was half of that crystal's measured value, and gave the wrong sign for one with a tiny anisotropy. r²SCAN has no unique form for spins that can tilt. On 60 random magnets with small cells, in the DFT code but with older PAW data and coarser k-meshes, the spin–orbit part in its multicollinear form, which we trust less, differed from the projected form's by a median of 21%, and had the other sign for 6. In the projected form, second variation came within 10% of self-consistent runs for 56 of the 58 of those that had both."}, "notes": ["These values belong to the calculated collinear order, which may well not be the real one, and another order would have others.", "The anisotropy is for 0 K, and includes the dipolar energy. We haven't tested the orbital moments against measurements.", "The remaining notes are on the crystal's structure and ground state.", "r²SCAN can choose the wrong magnetic order, or give one to a crystal that really has none."], "caution": "Some of these results are doubtful; see the notes after them.", "structure": {"cell": {"a": 3.79, "b": 4.452, "c": 6.075, "alpha": 101.01, "beta": 99.12, "gamma": 103.18}, "sites": [["Mn", "2i", 0.1751, 0.4382, 0.257], ["P", "2i", 0.2696, 0.9274, 0.0821], ["F", "2i", 0.2434, 0.3949, 0.6047]], "relaxed_in": "r²SCAN", "starting_structure": "a calculated one from the Alexandria database"}, "values": {"anisotropy_constant_MJ_per_m3": 0.32, "anisotropy_energy_meV_per_magnetic_atom": 0.097, "easy_axis": "[1 0.44 −0.34]", "hard_axis": "[0.75 1 0.93]", "direction_is_clear_of_the_known_error": false, "orbital_moments_μB": {"spins along [1 0.44 −0.34]": {"Mn": 0.004}, "spins along [−0.92 1 −0.33]": {"Mn": 0.003}}}, "ground_state": {"method": "r²SCAN", "program": "dft", "energy_above_hull_meV_per_atom": 202, "magnetic_order": "antiferromagnetic"}, "notes_on_the_results": {"notes": ["In the calculated order, spins are opposed in all of the Mn–Mn pairs at 3.39 Å and in all at 3.43 Å. The real crystal's pattern can be another.", "Spin–orbit coupling is added to the collinear state by second variation. In r²SCAN the spin moments within atomic spheres are Mn ±3.84 μB. Without spin–orbit coupling, and on a rough k-mesh, the gap is about 0.3 eV.", "The easiest direction comes out as [1 0.44 −0.34]. Spins along [−0.92 1 −0.33] cost 0.097 meV per magnetic atom more, and along [0.75 1 0.93], the hardest, 0.240. The barrier between the first two is K = 0.324 MJ/m³, to within about 0.002 from the k-points and their smearing. In our tests on insulators semilocal functionals have missed by as much as this K, so which direction is easiest is in some doubt.", "In meV per magnetic atom, the energy along [−0.92 1 −0.33] less that along [1 0.44 −0.34] is made of +0.096 from spin–orbit coupling in second variation and +0.001 from the dipolar fields between the atoms (without a sample's shape). Half the change in each element's spin–orbit energy is Mn +0.094, P +0.002, F −0.001. That splits what two elements cause together equally between them, and would add up to the first part if second order were exact.", "Orbital moments are means over a site's atoms, projected on orthogonalised (Löwdin) atomic orbitals, in second variation, and positive where parallel to the atom's spin.", "The dipolar part is summed over the spin density of the run without spin–orbit coupling. It leaves out each atom's field on itself, taking an atom to be all the points that lie nearest to it. With touching spheres as the atoms, it would be +0.005 meV per magnetic atom, in place of +0.001.", "In its projected form, r²SCAN sees the spin density only along the direction that is being tested, so a tilt of the spins away from that direction has no exchange field.", "The finest k-mesh has 4,320 points, with a smearing of 0.05 eV. The directions are compared by their free energies at that smearing. The PAW data and the cutoff, of 627 eV, are the defaults of the DFT code.", "The remaining notes are on the crystal's structure and ground state.", "Without a U, the gap in r²SCAN of a compound with moments on an open d shell can be several times too narrow."]}, "run_times": {"this_property": ["r²SCAN single point (6 atoms, 160 k-points, spin-polarised): 33 s on 4 vCPUs (Intel Xeon).", "NumPy and SciPy, dipolar sum over the spin density: 5 s on 4 vCPUs (Intel Xeon).", "r²SCAN single point with force-theorem magnetic anisotropy, continued from the converged state, 2 runs (6 atoms, 160 k-points, spin-polarised): 4.3 min (1,280-point k-mesh for the non-self-consistent bands) and 11 min (4,320-point k-mesh for the non-self-consistent bands) on 4 vCPUs (Intel Xeon).", "Together these used 62 vCPU-minutes."]}}